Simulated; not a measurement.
{"reaction": "Hf(nPr)(OMe)3 → HfH(OMe)3 + propene", "what": "β-Hydride elimination from nPr in trimethoxo(propyl)hafnium, in the gas", "ligands": {"nPr": "propyl", "OMe": "methoxo"}, "about": "Each species is calculated as one uncharged molecule in vacuum, in its lowest form found, whatever its form in a real solid, liquid or vapour. Molecules are chosen to fill series, and some have never been made.", "series": ["β-Hydride elimination from nPr in M(nPr)(OMe)3, in the gas", "β-Hydride elimination from X in Hf(OMe)3X, in the gas", "β-Hydride elimination from nPr in Hf(nPr)Z3, in the gas"], "method": {"program": "The DFT code, in Gaussian basis sets, with all electrons and scalar relativity (X2C).", "structures": "Shapes, conformers and spins were searched with the learned potential OrbMol-v2. The lowest few of each spin were then relaxed in PBE0-D3(BJ), which also gave the harmonic vibrations. That used x2c-TZVPPall on C and H, and the energies' basis on other atoms.", "energies": "Single points on those structures, each with a search for lower electronic states, in x2c-TZVPPall (quadruple zeta from K on) with added diffuse functions, and with no counterpoise correction. Open shells are unrestricted, and so is a singlet where that lowers it. Each species has the spin that is lowest in ωB97M-V, which is the main method. ωB97M(2) is a double hybrid.", "CCSD(T)": "On restricted Hartree–Fock orbitals, in x2c-TZVPPall, plus MP2's change on going to x2c-QZVPPall with added diffuse functions. Hf to Hg instead have cc-pwCVTZ-PP and cc-pwCVQZ-PP, with core potentials. The valence is correlated, with any shells just under it, and the rest is frozen. It isn't extrapolated to a complete basis.", "thermal_terms": "An ideal gas at 1 bar, of rigid rotors with PBE0-D3(BJ)'s unscaled harmonic vibrations. The entropy of modes under about 100 cm⁻¹ is damped by Grimme's formula. Only one conformer counts, so entropies and free energies of floppy molecules are rough. All the methods share these terms, and the spin–orbit shift.", "charges_and_bond_orders": "Intrinsic charges and spin populations come from the DFT code's own form of intrinsic atomic orbitals, and bond orders are Wiberg–Mayer indices in similar orbitals.", "spin_orbit_coupling": "Its shift is that of self-consistent two-component PBE0, in a triple-zeta basis with spin–orbit core potentials on heavy atoms. A light degenerate radical has its first-order lowering instead, and a free F, Cl or Br atom has its hydride's shift plus that lowering (an atom's from the DFT code's built-in PBE atom)."}, "check_against_measurements": "This kind of step is unchecked, as the check had no such case. On 16 measured enthalpies of reductive elimination (of H2, CH4, SiH4 or a halogen, mostly from groups 13 and 14), ωB97M-V is off by a mean of 11 kJ/mol (3.7%), and passes the marks that were set beforehand.", "check_of_the_search": "Of 139 random reactions that were searched again, with 2.5 times the effort and other random starts, 0 of 263 species and 2 of 32 saddles came out over 4 kJ/mol lower. The largest fall in a barrier was 41 kJ/mol (13%). The reaction enthalpies moved by a mean of 0.1 kJ/mol (0.04%). That leaves out 1 whose repeat hadn't ended.", "products_less_reactants": {"enthalpy_at_298_K_kJ_per_mol": {"ωB97M-V": 104.2, "PBE0-D3(BJ)": 116.8, "r²SCAN-D4": 111.1, "ωB97M(2)": 108.4, "CCSD(T)": 105.0}, "agreement": "The 5 values agree on its sign. They span 13 kJ/mol, or 12% of ωB97M-V's.", "its_parts_kJ_per_mol": {"ωB97M-V electronic energy": 119.9, "spin–orbit shift": 0.0, "PBE0-D3(BJ) zero-point energy": -15.5, "heating to 298 K": -0.2}, "PBE0-D3(BJ)_entropy_at_298_K_J_per_mol_K": 159, "ωB97M-V_Gibbs_energy_at_1_bar_kJ_per_mol": {"298 K": 57, "500 K": 21, "700 K": -14}, "D3(BJ)_dispersion's_part_of_PBE0's_value_kJ_per_mol": 11.3}, "barrier": {"path": "One step, in the reactant's spin, in which a hydrogen moves from the ligand's β carbon to the centre, through a four-membered ring. No other mechanism was searched, and one may be faster.", "search": "It's the lowest found in 40 tries with the learned potential OrbMol-v2, refined in PBE0-D3(BJ). Only the potential's own saddle, which lies close by, was followed downhill to both sides.", "check_against_measurements": "This reaction counts as unchecked, as the check had too few cases like it. A check on 9 measured activation energies (of β-hydride elimination from alkyls of B, Al and Ga, and of the decay of SiH4, Si2H6 and GeH4) missed its marks, as only 5 gave a saddle in PBE0. With ωB97M-V added for such saddles, 9 of the same cases give one, and ωB97M-V is off by a mean of 10 kJ/mol (6.3%), and most on Si2H6, whose saddle lies under its products. Its changes between like molecules are 83% off, and too few are clear for a verdict.", "from_the_separate_reactants_to_the_saddle_without_tunnelling": {"enthalpy_at_298_K_kJ_per_mol": {"ωB97M-V": 138.6, "PBE0-D3(BJ)": 138.2, "r²SCAN-D4": 129.0, "ωB97M(2)": 140.5, "CCSD(T)": 142.4}, "agreement": "The 5 values agree on its sign. They span 13 kJ/mol, or 10% of ωB97M-V's.", "its_parts_kJ_per_mol": {"ωB97M-V electronic energy": 152.4, "spin–orbit shift": 0.1, "PBE0-D3(BJ) zero-point energy": -11.7, "heating to 298 K": -2.2}, "PBE0-D3(BJ)_entropy_at_298_K_J_per_mol_K": -10, "ωB97M-V_Gibbs_energy_at_1_bar_kJ_per_mol": {"298 K": 142, "500 K": 143, "700 K": 143}, "D3(BJ)_dispersion's_part_of_PBE0's_value_kJ_per_mol": -3.9}, "saddle_in_PBE0-D3(BJ)": {"imaginary_wavenumber_cm⁻¹": 385, "breaking": [{"bond": "C–H", "length_Å": 1.738, "order": 0.28}, {"bond": "Hf–C", "length_Å": 2.475, "order": 0.34}], "forming": [{"bond": "Hf–H", "length_Å": 1.904, "order": 0.49}], "moving_hydrogen's_intrinsic_charge_e": -0.24, "centre's_intrinsic_charge_e": 1.45, "atoms_Å": "Hf 0.000 0.000 0.000; C 1.438 2.546 1.986; C 0.601 1.326 2.234; C -0.750 1.306 1.964; H 2.494 2.304 1.880; H 1.318 3.224 2.837; H 1.108 3.074 1.091; H 0.978 0.655 2.998; H 1.501 0.339 1.122; H -1.210 2.138 1.443; H -1.401 0.603 2.468; C -2.515 -1.943 0.831; O -1.360 -1.288 0.449; H -2.305 -2.990 1.072; H -2.962 -1.475 1.718; H -3.263 -1.925 0.031; C 2.422 -1.632 -1.427; O 1.228 -1.035 -1.063; H 3.224 -1.377 -0.724; H 2.730 -1.306 -2.426; H 2.321 -2.724 -1.446; C -0.635 2.146 -2.351; O -0.463 1.466 -1.155; H 0.008 1.736 -3.138; H -1.674 2.082 -2.691; H -0.387 3.206 -2.227"}}, "rates": {"method": "Transition-state theory for this one path, with no tunnelling or recrossing. It's capped where the step or its reverse would outrun the collisions of hard spheres 5 Å across. It's the forward rate alone, in the high-pressure limit, so a small molecule at a reactor's pressure can be far slower, and a surface far faster. The rates aren't checked against measurements, and an error of 10 kJ/mol changes one 8-fold at 300 °C. The methods share their entropies, whose error can be tenfold too, and isn't in the spread.", "200 °C": {"log10_of_the_rate_per_s": {"ωB97M-V": -2.7, "PBE0-D3(BJ)": -2.7, "r²SCAN-D4": -1.7, "ωB97M(2)": -2.9, "CCSD(T)": -3.1}, "spread_across_methods_in_powers_of_ten": 1.5, "in_ωB97M-V": {"set_by": "the saddle", "ΔH_kJ_per_mol": 138, "log10_of_the_prefactor_of_exp(−ΔH/RT)_per_s": 12.5}}, "300 °C": {"log10_of_the_rate_per_s": {"ωB97M-V": 0.1, "PBE0-D3(BJ)": 0.1, "r²SCAN-D4": 0.9, "ωB97M(2)": -0.1, "CCSD(T)": -0.3}, "spread_across_methods_in_powers_of_ten": 1.2, "in_ωB97M-V": {"set_by": "the saddle", "ΔH_kJ_per_mol": 138, "log10_of_the_prefactor_of_exp(−ΔH/RT)_per_s": 12.7}}, "400 °C": {"log10_of_the_rate_per_s": {"ωB97M-V": 2.0, "PBE0-D3(BJ)": 2.1, "r²SCAN-D4": 2.8, "ωB97M(2)": 1.9, "CCSD(T)": 1.8}, "spread_across_methods_in_powers_of_ten": 1.0, "in_ωB97M-V": {"set_by": "the saddle", "ΔH_kJ_per_mol": 138, "log10_of_the_prefactor_of_exp(−ΔH/RT)_per_s": 12.8}}}, "species": [{"species": "Hf(nPr)(OMe)3", "name": "trimethoxo(propyl)hafnium", "formula": "C6H16HfO3", "spin": "singlet", "starts_relaxed": {"by the learned potential": 40, "by DFT, until clearly higher": 2}, "in_PBE0-D3(BJ)": {"bonds_to_the_centre": [{"ligand": "nPr", "count": 1, "distances_Å": {"Hf–C": 2.223}, "bond_order": 0.81, "relaxed_force_constant_N_per_m": 187, "ligand's_intrinsic_charge_e": -0.41}, {"ligand": "OMe", "count": 3, "distances_Å": {"Hf–O": 1.911}, "bond_order": 1.01, "relaxed_force_constant_N_per_m": 406, "ligand's_intrinsic_charge_e": -0.37}], "angles_degrees": {"C–Hf–O": [104, 105], "O–Hf–O": [114]}, "centre's_charge_e": {"intrinsic": 1.52, "Bader": 2.56}, "dipole_moment_D": 1.9, "highest_filled_level_eV": -6.61, "orbital_gap_eV": 6.27, "zero_point_energy_kJ_per_mol": 567.1, "entropy_at_298_K_J_per_mol_K": 575, "strongest_harmonic_infrared_bands_[cm⁻¹,km/mol]": [[1224, 1318], [1269, 166], [3007, 367], [3074, 219], [3108, 88]], "atoms_Å": "Hf 0.000 0.000 0.000; C 1.854 2.951 2.980; C 1.604 2.123 1.727; C 0.376 1.219 1.821; H 2.738 3.587 2.881; H 2.001 2.304 3.848; H 0.998 3.596 3.194; H 2.494 1.519 1.518; H 1.501 2.799 0.870; H -0.516 1.826 2.031; H 0.479 0.543 2.682; C -2.693 -1.820 0.527; O -1.569 -1.021 0.386; H -2.438 -2.878 0.409; H -3.136 -1.685 1.519; H -3.451 -1.565 -0.221; C 2.687 -1.854 -0.442; O 1.580 -1.055 -0.200; H 3.489 -1.622 0.267; H 3.071 -1.694 -1.454; H 2.435 -2.914 -0.335; C -0.417 2.133 -2.476; O -0.239 1.285 -1.394; H 0.257 1.866 -3.297; H -1.445 2.083 -2.847; H -0.209 3.168 -2.188"}}, {"species": "HfH(OMe)3", "name": "hydridotrimethoxohafnium", "formula": "C3H10HfO3", "spin": "singlet", "starts_relaxed": {"by the learned potential": 32, "by DFT, until clearly higher": 1}, "in_PBE0-D3(BJ)": {"bonds_to_the_centre": [{"ligand": "H", "count": 1, "distances_Å": {"Hf–H": 1.851}, "bond_order": 0.82, "relaxed_force_constant_N_per_m": 164, "ligand's_intrinsic_charge_e": -0.36}, {"ligand": "OMe", "count": 3, "distances_Å": {"Hf–O": 1.904}, "bond_order": 1.02, "relaxed_force_constant_N_per_m": 418, "ligand's_intrinsic_charge_e": -0.36}], "angles_degrees": {"H–Hf–O": [105], "O–Hf–O": [113]}, "centre's_charge_e": {"intrinsic": 1.45, "Bader": 2.54}, "dipole_moment_D": 2.69, "highest_filled_level_eV": -7.58, "orbital_gap_eV": 7.27, "zero_point_energy_kJ_per_mol": 342.3, "entropy_at_298_K_J_per_mol_K": 470, "strongest_harmonic_infrared_bands_[cm⁻¹,km/mol]": [[576, 304], [1221, 1328], [1696, 309], [3013, 320], [3082, 204]], "atoms_Å": "Hf 0.000 0.000 0.000; H -0.645 -1.471 -0.921; C 1.922 -1.091 2.434; O 1.100 -0.710 1.383; H 2.919 -0.651 2.329; H 1.503 -0.771 3.393; H 2.029 -2.180 2.454; C -2.576 1.659 1.191; O -1.543 0.902 0.658; H -2.684 2.606 0.652; H -2.390 1.884 2.247; H -3.521 1.114 1.119; C 1.710 1.853 -2.109; O 0.972 1.016 -1.285; H 2.730 1.973 -1.730; H 1.768 1.435 -3.118; H 1.248 2.843 -2.174"}}, {"species": "propene", "name": "propene", "formula": "C3H6", "smiles": "C=CC", "spin": "singlet"}], "run_times": ["search over shapes, conformers and spins, with the learned potential OrbMol-v2, 3 runs (9 to 26 atoms): 18 to 258 s each on 4 vCPUs (AMD EPYC).", "PBE0-D3(BJ) relaxations and vibrations, in the DFT code (26 atoms): 403 s on 16 vCPUs (AMD EPYC).", "single points in four functionals, with PBE0's charges and bond orders, in the DFT code, 2 runs (26 atoms): 138 to 155 s each on 16 vCPUs (AMD EPYC).", "PBE0-D3(BJ) relaxations and vibrations, in the DFT code (17 atoms): 128 s on 8 vCPUs (AMD EPYC).", "single points in four functionals, with PBE0's charges and bond orders, in the DFT code (17 atoms): 82 s on 8 vCPUs (AMD EPYC).", "PBE0-D3(BJ) relaxations and vibrations, in the DFT code (9 atoms): 12 s on 4 vCPUs (AMD EPYC).", "single points in four functionals, with PBE0's charges and bond orders, in the DFT code (9 atoms): 27 s on 4 vCPUs (AMD EPYC).", "PBE0 single points without and with spin–orbit coupling, in the DFT code, 3 runs (17 to 26 atoms): 7 to 28 s each on 8 vCPUs (AMD EPYC).", "CCSD(T) in a triple-zeta basis, and MP2 in a quadruple-zeta one, in the DFT code, 2 runs (26 atoms): 38 to 41 s each on one H200.", "CCSD(T) in a triple-zeta basis, and MP2 in a quadruple-zeta one, in the DFT code (17 atoms): 307 s on 16 vCPUs (AMD EPYC).", "PBE0 single points without and with spin–orbit coupling, in the DFT code (9 atoms): 4 s on 4 vCPUs (AMD EPYC).", "CCSD(T) in a triple-zeta basis, and MP2 in a quadruple-zeta one, in the DFT code (9 atoms): 7 s on 8 vCPUs (AMD EPYC).", "search for the saddle point, with the learned potential OrbMol-v2 (26 atoms): 935 s on 4 vCPUs (AMD EPYC).", "PBE0-D3(BJ) saddle search and vibrations, in the DFT code (26 atoms): 197 s on 16 vCPUs (AMD EPYC)."]}